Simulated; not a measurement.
{"formula": "Rb3Fe2Se4", "space_group": "Pnma", "property": "relaxed structure and formation energy", "method": {"name": "r²SCAN+rVV10", "program": "dft"}, "notes": ["A learned potential took the relaxation's first steps, and DFT finished it. No distortion of lower symmetry was looked for, except any that an order of spins or orbitals brings, so the crystal may be unstable against one.", "The hull is built from a list of measured and predicted phases of these elements, in the same method. Most of those were relaxed by a learned potential and then loosely by DFT, which in a few left the potential's cell as it was.", "In our tests the cohesive energies of 22 transition metals missed by 0.4 eV per atom on average, and a compound carries its elements' errors in proportion.", "A label such as Rb1 counts that element's sites, in the structure's order.", "The formation energy is relative to bcc Rb, ferromagnetic bcc Fe and trigonal Se.", "Our list of phases has no other structure of this formula, so none was compared.", "Without a U, the gap in r²SCAN+rVV10 of a compound with moments on an open d shell can be several times too narrow.", "r²SCAN+rVV10 can choose the wrong magnetic order, or give one to a crystal that really has none."], "values": {"formation_energy_eV_per_atom": -1.02, "energy_above_hull_meV_per_atom": 0, "cohesive_energy_eV_per_atom": 3.59, "band_gap_eV": 1.31, "gap_is_direct": true, "least_direct_gap_eV": 1.31, "density_g_per_cm3": 4.23, "volume_Å3_per_atom": 29.82, "magnetic_order": "antiferromagnetic", "kind_of_order_is_decided_in_this_method": true, "net_moment_μB_per_formula_unit": 0.0, "dimensions_of_bonding": 3, "is_polar": false, "nearest_neighbours_Å": {"Fe–Se": 2.41, "Rb–Se": 3.33}, "neighbours": {"Rb1": "6 Se at 3.33 to 3.46 Å [RbSe₆ octahedron, angles 75 to 100°]", "Rb2": "7 Se at 3.33 to 3.92 Å and 2 Rb at 3.84 and 3.96 Å [1 more Se at 4.67 Å]", "Fe": "4 Se at 2.41 to 2.46 Å and 1 Fe at 2.70 Å [FeSe₄ tetrahedron, angles 101 to 117°]", "Se1": "2 Fe at 2.46 Å (67° apart) and 6 Rb at 3.33 to 3.92 Å", "Se2": "2 Fe at 2.41 Å (68° apart) and 4 Rb (2 at 3.33 and 2 at 3.45 Å)", "Se3": "2 Fe at 2.42 and 2.44 Å (79° apart) and 5 Rb at 3.36 to 3.70 Å"}, "shortest_distances_of_other_pairs_Å": {"Rb–Fe": 3.93}, "lowest_mixture_of_other_formulas": [{"formula": "Rb3FeSe3", "space_group": "Cmce", "share_of_atoms": 0.518, "formation_energy_eV_per_atom": -1.125, "structure_is_by_analogy": true}, {"formula": "RbFeSe2", "space_group": "C2/c", "share_of_atoms": 0.444, "formation_energy_eV_per_atom": -0.933, "structure_is_from": "the Materials Project"}, {"formula": "Fe", "share_of_atoms": 0.037}], "energy_above_that_mixture_meV_per_atom": -22}, "measured": ["Measured at 294 K: a = 7.691 Å, b = 11.403 Å and c = 12.471 Å (Klepp et al., Zeitschrift für Kristallographie - New Crystal Structures 215, 5, 2000; COD 8101229). The relaxed volume is 1.8% smaller. In the measured cell, the relaxed fractional coordinates put every atom within 0.05 Å of its measured place. One Fe atom's nearest Fe in the measured crystal lies at 2.80 Å, and in the relaxed one those two lie 2.70 Å apart. Either the calculation or the measurement may be at fault, since published coordinates are often much less sure than the cell.", "Measured: volume 30.38 Å³/atom (294 K, diffraction)."], "structure": {"cell": {"a": 7.687, "b": 11.221, "c": 12.447}, "sites": [["Rb", "4c", 0.0855, 0.25, 0.2326], ["Rb", "8d", 0.072, 0.0678, 0.8654], ["Fe", "8d", 0.0468, 0.1299, 0.5284], ["Se", "4c", 0.2948, 0.25, 0.4672], ["Se", "4c", 0.4109, 0.25, 0.8347], ["Se", "8d", 0.1503, 0.5561, 0.6074]], "relaxed_in": "r²SCAN+rVV10", "before_relaxation": {"source": "a measured one from the Crystallography Open Database", "space_group": "Pnma", "cell": {"a": 7.691, "b": 11.403, "c": 12.471}, "sites": [["Rb", "4c", 0.0858, 0.25, 0.2312], ["Rb", "8d", 0.07, 0.0704, 0.8635], ["Fe", "8d", 0.049, 0.1271, 0.5292], ["Se", "4c", 0.2907, 0.25, 0.4668], ["Se", "4c", 0.4115, 0.25, 0.8376], ["Se", "8d", 0.15, 0.5558, 0.6082]]}}, "notes_on_the_results": {"notes": ["Through its 4 Se, Fe shares edges with 2 Fe. That count leaves out Rb.", "The relaxed crystal is itself among the listed phases, one from the Materials Project, and the Materials Project or the COD lists a sample in its space group.", "The band gap is direct, at Γ."], "on_the_method": {"known_error": "On compounds with a large volume per atom in our tests, it missed measured formation enthalpies by 0.06 eV per atom and volumes by 1.7% on average. Its competing phases and elements may have used any of our builds. Put on one zero, their energies agreed within 0.13 meV per atom in nine of ten, but about one magnetic run in fifty ended in another state."}}, "run_times": {"relaxation_and_ground_state": ["The learned potential PET-OMat, first guess at the structure, which DFT may not use (36 atoms): 11 s on 4 vCPUs (AMD EPYC).", "r²SCAN+rVV10 single point, 37 runs: from 16 s (36 atoms, 24 k-points, light settings) to 4.6 min (36 atoms, 24 k-points, spin-polarised, light settings) on 16 vCPUs (AMD EPYC), summing to 39 min.", "r²SCAN+rVV10 relaxation, 5 runs (36 atoms, spin-polarised): from 54 s (12 k-points, 6 steps) to 2.9 min (24 k-points, 6 steps) on 16 vCPUs (AMD EPYC), summing to 8.6 min.", "r²SCAN+rVV10 single point with band energies, 2 runs (36 atoms, 54 k-points, spin-polarised): 1.7 min (bands at 9 k-points) and 3.0 min (bands at 46 k-points) on 16 vCPUs (AMD EPYC).", "Together these used 14 vCPU-hours."]}}